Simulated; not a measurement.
{"formula": "AgCrSnSe2S2", "space_group": "Imm2", "property": "magnetic ground state among collinear orders", "method": {"name": "r²SCAN", "program": "dft", "known_error": "On insulators without a U in our tests, it told rightly whether a magnet has a net moment or is an antiferromagnet in 124 of 135, missed measured ordered moments by 0.4 μB on average, and gave an order to 9 of 22 that really have none. Its competing phases and elements may have used one too. Put on one zero, their energies agreed within 0.13 meV per atom in nine of ten, but about one magnetic run in fifty ended in another state."}, "notes": ["The moments are spins alone, and a site's is that within a sphere whose radius is about 0.4 of its atom's shortest bond.", "A label such as Se1 counts that element's sites, in the structure's order.", "The values with spin–orbit coupling rest on a further run, with no atom moved and the spins started along c. All the others leave it out."], "caution": "Some of these results are doubtful; see the notes after them.", "values": {"magnetic_order": "antiferromagnetic", "kind_of_order_is_decided_in_this_method": true, "net_moment_μB_per_formula_unit": 0.0, "site_moments_μB": {"Cr": [2.81, -2.81], "Se1": [0.04, -0.04], "Se2": [0.08, -0.08], "S1": [0.03, -0.03], "S2": [0.07, -0.07]}, "with_spin_orbit": {"sizes_of_spin_moments_μB": {"Cr": 2.81}}, "without_it_on_the_same_k_points": {"sizes_of_spin_moments_μB": {"Cr": 2.81}}, "list_of_orders": [{"order": "the ground state's order (spins opposed in none of the Cr–Cr pairs at 3.62 Å, none at 3.89 Å and all at 6.62 Å)", "energy_meV_per_magnetic_atom": -14.6}, {"order": "spins opposed in none of the Cr–Cr pairs at 3.62 Å, none at 3.89 Å and half at 6.62 Å", "energy_meV_per_magnetic_atom": -7.9}, {"order": "spins opposed in all of the Cr–Cr pairs at 3.62 Å, none at 3.89 Å and half at 6.62 Å", "energy_meV_per_magnetic_atom": -0.1}, {"order": "parallel spins", "energy_meV_per_magnetic_atom": 0}]}, "structure": {"cell": {"a": 7.512, "b": 7.753, "c": 10.698}, "sites": [["Ag", "2a", 0, 0, 0], ["Ag", "2b", 0, 0.5, 0.2834], ["Cr", "4c", 0.2411, 0, 0.3981], ["Sn", "4d", 0, 0.2444, 0.6402], ["Se", "4c", 0.2554, 0, 0.1595], ["Se", "4d", 0, 0.2854, 0.8897], ["S", "4c", 0.2367, 0, 0.6271], ["S", "4d", 0, 0.2139, 0.4013]], "relaxed_in": "r²SCAN", "starting_structure": "a calculated one from the Materials Project"}, "ground_state": {"method": "r²SCAN", "program": "dft", "energy_above_hull_meV_per_atom": 12}, "notes_on_the_results": {"notes": ["By their coarse meshes of k-points, the list's energies can be several meV off.", "Spins are parallel out to 3.89 Å, and opposed in all of the Cr–Cr pairs at 6.61 Å and in none at 7.51 Å. The spins form alternating (001) layers, 5.3 Å apart.", "This is the lowest state found from nine collinear starts. The list's distances and energies, per Cr, are from rougher runs with fewer k-points, on the structure relaxed from parallel spins. With the two compared states relaxed and with the full k-points, this state lies 14.8 meV per Cr below parallel spins. The list leaves out further states, from +4.0 up. In the list, the state at 0 is a metal.", "Without a U, the gap in r²SCAN of a compound with moments on an open d shell can be several times too narrow."]}}